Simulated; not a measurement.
{"formula": "Bi3TeSe2", "space_group": "P-3m1", "property": "Raman spectrum", "method": {"name": "harmonic modes at Γ, from force constants by displacements in r²SCAN+rVV10", "program": "The DFT code, with our own scripts for the modes and their symmetries", "known_error": "In our tests on 8 metals, half of 23 measured Raman lines were met within 2.1%, but three were 13 to 15% off."}, "notes": ["Only a few kinds of bond are examined in naming a mode's motion, so it may also stretch others.", "The lines' areas aren't calculated.", "The k-points can move a metal's low modes far: in our tests a denser mesh raised one by half in one metal, and made a large imaginary one real in another.", "The vibrations are calculated without spin–orbit coupling, which can shift them with such heavy atoms."], "caution": "Some of these results are doubtful; see the notes after them.", "values": {"lines_allowed_by_symmetry": 12, "strongest_line_cm-1": null, "strongest_line_percent_of_area": null, "strongest_line_efficiency_1e-9_per_cm_per_sr": null, "total_efficiency_1e-9_per_cm_per_sr": null, "lines": [{"frequency_cm-1": 15, "symmetry": "Eg", "kinetic_energy_and_motion": "Bi 68%, Te 16%, Se 15%"}, {"frequency_cm-1": 23, "symmetry": "A1g", "kinetic_energy_and_motion": "Bi 60%, Se 21%, Te 19%"}, {"frequency_cm-1": 38, "symmetry": "Eg", "kinetic_energy_and_motion": "Bi 79%"}, {"frequency_cm-1": 65, "symmetry": "A1g", "kinetic_energy_and_motion": "Bi 62%, Te 21%, Se 17%"}, {"frequency_cm-1": 85, "symmetry": "Eg", "kinetic_energy_and_motion": "Se 57%, Bi 29%; stretches Bi–Se"}, {"frequency_cm-1": 111, "symmetry": "Eg", "kinetic_energy_and_motion": "Te 49%, Bi 27%, Se 24%"}, {"frequency_cm-1": 115, "symmetry": "Eg", "kinetic_energy_and_motion": "Bi 90%; stretches Bi–Bi"}, {"frequency_cm-1": 137, "symmetry": "Eg", "kinetic_energy_and_motion": "Se 93%; stretches Bi–Se"}, {"frequency_cm-1": 138, "symmetry": "A1g", "kinetic_energy_and_motion": "Bi 94%; stretches Bi–Bi"}, {"frequency_cm-1": 143, "symmetry": "A1g", "kinetic_energy_and_motion": "Se 41%, Te 39%, Bi 20%"}, {"frequency_cm-1": 157, "symmetry": "A1g", "kinetic_energy_and_motion": "Se 53%, Bi 33%; stretches Bi–Se"}, {"frequency_cm-1": 166, "symmetry": "A1g", "kinetic_energy_and_motion": "Se 67%, Bi 32%; stretches Bi–Se"}], "optical_modes_by_where_symmetry_allows_them": {"Raman": "6A1g + 6Eg", "infrared": "5A2u + 5Eu"}}, "structure": {"cell": {"a": 4.277, "c": 24.01}, "sites": [["Bi", "2c", 0, 0, 0.1172], ["Bi", "2d", "1/3", "2/3", 0.2721], ["Bi", "2d", "1/3", "2/3", 0.5357], ["Te", "2c", 0, 0, 0.3465], ["Se", "2d", "1/3", "2/3", 0.056], ["Se", "2d", "1/3", "2/3", 0.8044]], "relaxed_in": "r²SCAN+rVV10", "starting_structure": "a calculated one from the Open Quantum Materials Database"}, "ground_state": {"method": "r²SCAN+rVV10", "program": "dft", "energy_above_hull_meV_per_atom": 9, "magnetic_order": "none"}, "notes_on_the_results": {"notes": ["In r²SCAN+rVV10 the crystal has no gap, so any laser would be in resonance.", "The lowest frequency is too near zero to tell whether the crystal would distort, since for such a vibration a real one under 20 cm⁻¹ can't be told from an imaginary one.", "A separate calculation of its harmonic spectrum, by frozen waves, found no imaginary mode at its own wavevectors.", "The remaining notes are on the crystal's structure and ground state.", "Another structure of this formula, one from OQMD in space group P-3m1 too but with its atoms arranged differently, lies 7 meV per atom below the crystal.", "The ground state's bands, in r²SCAN+rVV10, touch or overlap only slightly, and that functional can close a real gap."]}, "run_times": {"this_property": ["r²SCAN+rVV10 finite-difference Γ-point phonons with their ground state (12 atoms, 288 k-points): 12 min on 16 vCPUs (AMD EPYC)."]}}